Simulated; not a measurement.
{"series": "Exchange of hydroxide, oxide or water for H₄SiO₄, to give M(VI) with 1 × silicate, at a net charge of 0", "what_changes": "the element M", "about": "These values are gathered from the members' own records, and the series may have further members that aren't given here. A pair of members is compared in the methods that have both. The methods disagree on it if two put it in opposite orders, each by more than any stated margin, and it's otherwise too close to tell if one is within that margin. Signs are counted likewise. A percentage is null where the mean size is within the margin. Agreement between methods doesn't show that they're right.", "quantities": [{"quantity": "log₁₀ K of exchange, with no outer waters", "methods_and_checks": ["Single points in def2-TZVPD and SMD water, with any CCSD(T) in a local approximation (DLPNO) and near its basis limit, on B3LYP-D4's structures and vibrations of the lowest forms that a learned potential proposed, at 25 °C. Each species' form was chosen by ωB97M-V, allowing for outer waters, and so needn't be its lowest without them, or in another method. We found too few measured constants of this sort to check it. As a rough guide, this is the check of our binding constants. Against 553 binding constants that were measured, or follow from measured constants, ωB97M-V's values with no outer waters were 9.3 powers of ten off on average (185% of their mean size), with a mean error of +9.3.", "The local approximation can err more for a metal's oxo ions than for other species. On seven such reactions it was within 0.04 eV of canonical CCSD(T) for four, and off by 1.0, 2.2 and 2.3 powers of ten for the rest, the last being for HMnO₄'s pKa with no outer waters, which it puts at −2.0 against the canonical −4.3 (about 50% off)."], "members": [{"member": "Cr", "note": "[CrO₂(OH)₂] + H₄SiO₄ ⇌ [CrO₂(H₃SiO₄)(OH)] + H₂O. Its record lists a doubt.", "ωB97M-V": -1.2, "PBE0-D3(BJ)": -0.9, "r²SCAN-D4": -1.1, "LC-ωPBE-D3(BJ)": -0.7, "CCSD(T)": -0.3}, {"member": "Mo", "note": "[MoO₂(OH)₂(H₂O)] + H₄SiO₄ ⇌ [MoO₂(H₃SiO₄)(OH)(H₂O)₂].", "ωB97M-V": -0.8, "PBE0-D3(BJ)": -1.1, "r²SCAN-D4": -0.3, "LC-ωPBE-D3(BJ)": -0.6, "CCSD(T)": 0.5}, {"member": "W", "note": "[WO₂(OH)₂(H₂O)₂] + H₄SiO₄ ⇌ [WO₂(H₃SiO₄)(OH)(H₂O)₂] + H₂O.", "ωB97M-V": 1.7, "PBE0-D3(BJ)": 2.0, "r²SCAN-D4": 1.7, "LC-ωPBE-D3(BJ)": 2.2, "CCSD(T)": 1.9}], "agreement": {"margin": 0.5, "all methods": {"on_each_member's_sign": {"agree": 1, "disagree": 0, "too_close_to_tell": 2}, "on_each_pair's_order": {"agree": 2, "disagree": 0, "too_close_to_tell": 1}}, "PBE0-D3(BJ) against ωB97M-V": {"on_each_member's_sign": {"agree": 3, "disagree": 0}, "on_each_pair's_order": {"agree": 2, "disagree": 0, "too_close_to_tell": 1}, "mean_difference": 0.1, "mean_absolute_difference_as_percent_of_the_mean_size": 24.3, "mean_absolute_difference_in_changes_between_members_as_percent_of_their_mean_size": 20.7}, "r²SCAN-D4 against ωB97M-V": {"on_each_member's_sign": {"agree": 2, "disagree": 0, "too_close_to_tell": 1}, "on_each_pair's_order": {"agree": 2, "disagree": 0, "too_close_to_tell": 1}, "mean_difference": 0.2, "mean_absolute_difference_as_percent_of_the_mean_size": 16.2, "mean_absolute_difference_in_changes_between_members_as_percent_of_their_mean_size": 17.2}, "LC-ωPBE-D3(BJ) against ωB97M-V": {"on_each_member's_sign": {"agree": 3, "disagree": 0}, "on_each_pair's_order": {"agree": 2, "disagree": 0, "too_close_to_tell": 1}, "mean_difference": 0.4, "mean_absolute_difference_as_percent_of_the_mean_size": 32.4, "mean_absolute_difference_in_changes_between_members_as_percent_of_their_mean_size": 10.3}, "CCSD(T) against ωB97M-V": {"on_each_member's_sign": {"agree": 1, "disagree": 0, "too_close_to_tell": 2}, "on_each_pair's_order": {"agree": 2, "disagree": 0, "too_close_to_tell": 1}, "mean_difference": 0.8, "mean_absolute_difference_as_percent_of_the_mean_size": 64.9, "mean_absolute_difference_in_changes_between_members_as_percent_of_their_mean_size": 37.9}}}, {"quantity": "the product's shortest bond from the centre to that ligand, in Å", "methods_and_checks": ["B3LYP-D4 in C-PCM water, with no outer waters. Each species' form was chosen by ωB97M-V, allowing for outer waters, and so needn't be its lowest without them, or in another method."], "members": [{"member": "Cr", "note": "In [CrO₂(H₃SiO₄)(OH)].", "B3LYP-D4": 1.737}, {"member": "Mo", "note": "In [MoO₂(H₃SiO₄)(OH)(H₂O)₂].", "B3LYP-D4": 1.947}, {"member": "W", "note": "In [WO₂(H₃SiO₄)(OH)(H₂O)₂].", "B3LYP-D4": 1.948}]}, {"quantity": "log₁₀ K of exchange, with 12 outer waters", "methods_and_checks": ["Single points in def2-TZVPD and SMD water, with any CCSD(T) in a local approximation (DLPNO) and near its basis limit, on B3LYP-D4's structures and vibrations of the lowest forms that a learned potential proposed, at 25 °C. Any CCSD(T) has ωB97M-V's outer waters. All methods share their arrangements, which scatter by about 6 kJ/mol a solute, so small differences between members may be chance. We found too few measured constants of this sort to check it. As a rough guide, this is the check of our binding constants. Against 553 binding constants that were measured, or follow from measured constants, ωB97M-V's values with 12 outer waters were 2.5 powers of ten off on average (50% of their mean size), with a mean error of +1.8.", "The local approximation can err more for a metal's oxo ions than for other species. On seven such reactions it was within 0.04 eV of canonical CCSD(T) for four, and off by 1.0, 2.2 and 2.3 powers of ten for the rest, the last being for HMnO₄'s pKa with no outer waters, which it puts at −2.0 against the canonical −4.3 (about 50% off)."], "members": [{"member": "Mo", "note": "[MoO₂(OH)₂(H₂O)] + H₄SiO₄ ⇌ [MoO₂(H₃SiO₄)(OH)(H₂O)₂].", "ωB97M-V": 4.0, "PBE0-D3(BJ)": 1.4, "r²SCAN-D4": 2.4, "CCSD(T)": 5.2}, {"member": "W", "note": "[WO₂(OH)₂(H₂O)₂] + H₄SiO₄ ⇌ [WO₂(H₃SiO₄)(OH)(H₂O)₂] + H₂O.", "ωB97M-V": 0.7, "PBE0-D3(BJ)": 0.9, "r²SCAN-D4": -0.3, "CCSD(T)": 0.8}], "agreement": {"margin": 0.5, "all methods": {"on_each_member's_sign": {"agree": 1, "disagree": 0, "too_close_to_tell": 1}, "on_each_pair's_order": {"agree": 0, "disagree": 0, "too_close_to_tell": 1}}, "PBE0-D3(BJ) against ωB97M-V": {"on_each_member's_sign": {"agree": 2, "disagree": 0}, "on_each_pair's_order": {"agree": 0, "disagree": 0, "too_close_to_tell": 1}, "mean_difference": -1.2, "mean_absolute_difference_as_percent_of_the_mean_size": 59.6, "mean_absolute_difference_in_changes_between_members_as_percent_of_their_mean_size": 84.8}, "r²SCAN-D4 against ωB97M-V": {"on_each_member's_sign": {"agree": 1, "disagree": 0, "too_close_to_tell": 1}, "on_each_pair's_order": {"agree": 1, "disagree": 0}, "mean_difference": -1.3, "mean_absolute_difference_as_percent_of_the_mean_size": 55.3, "mean_absolute_difference_in_changes_between_members_as_percent_of_their_mean_size": 18.2}, "CCSD(T) against ωB97M-V": {"on_each_member's_sign": {"agree": 2, "disagree": 0}, "on_each_pair's_order": {"agree": 1, "disagree": 0}, "mean_difference": 0.65, "mean_absolute_difference_as_percent_of_the_mean_size": 27.7, "mean_absolute_difference_in_changes_between_members_as_percent_of_their_mean_size": 33.3}}}]}